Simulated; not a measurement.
{"formula": "Ba2SrCaSe4", "space_group": "P2/m", "property": "Seebeck coefficient against doping and temperature", "of": {"carriers": "electrons"}, "method": {"name": "Boltzmann equation at a constant relaxation time, on HSE06's bands with spin–orbit coupling, as our own script fitted them to its levels and r²SCAN's", "program": "The DFT code and BoltzTraP2 26.3.1", "known_error": "In our only tests with gaps over 1 eV in r²SCAN, on three oxides and TiCoSb, whose gaps reach 2.2 eV, it fell short of all 14 measured coefficients, typically by a third."}, "notes": ["BoltzTraP2 interpolated the bands from 315 k-points that symmetry leaves distinct, and misses further points near the edges by about 1 meV.", "Each mass is that of one parabolic band with as many electrons and the same conductivity or Seebeck coefficient.", "The values without an axis are for grains of all orientations side by side. In so low a symmetry the axes are the conductivity's principal ones, which are found anew at each doping and temperature.", "While one sign of carrier conducts, the coefficient depends on how the relaxation time changes with energy, and not on its length. The second set of values has scattering in proportion to the density of states, which in doped crystals missed measurements by more, nearly always falling short, and sometimes had the wrong sign.", "The highest power factor is sought among the dopings of 10¹⁷ to 10²¹ per cm³ that give the coefficient the carriers' own sign, and leave the Fermi level within 0.5 eV of the gap.", "Doping only moves the Fermi level in the static crystal's bands, which is crude at 10²¹ per cm³. Phonon drag and polarons are left out, and whether the crystal can be so doped or so heated isn't calculated.", "The remaining notes are on the crystal's structure and ground state.", "The gap in r²SCAN+rVV10 is typically 20 to 30% too narrow, by our tests."], "values": {"net_doping_per_cm3": [1e+18, 1e+19, 1e+20, 1e+21], "seebeck_coefficient_microvolt_per_K": {"300 K": [-475, -284, -121, -31], "600 K": [-579, -382, -196, -62], "900 K": [-635, -437, -245, -90]}, "seebeck_coefficient_with_scattering_by_density_of_states_microvolt_per_K": {"300 K": [-379, -200, -82, -19], "600 K": [-507, -313, -145, -39], "900 K": [-573, -376, -192, -59]}, "seebeck_coefficient_by_axis_microvolt_per_K": {"best conducting": {"300 K": [-463, -274, -118, -32], "600 K": [-572, -376, -192, -62], "900 K": [-631, -434, -242, -90]}, "second": {"300 K": [-483, -291, -124, -31], "600 K": [-583, -386, -198, -62], "900 K": [-638, -440, -247, -90]}, "third": {"300 K": [-483, -291, -123, -31], "600 K": [-582, -385, -197, -61], "900 K": [-637, -439, -246, -89]}}, "conductivity_over_relaxation_time_1e18_per_ohm_m_s": {"300 K": [0.065, 0.65, 6.5, 61], "600 K": [0.065, 0.65, 6.5, 61], "900 K": [0.064, 0.64, 6.4, 61]}, "conductivity_over_relaxation_time_by_axis_1e18_per_ohm_m_s": {"best conducting": {"300 K": [0.076, 0.74, 7.0, 63], "600 K": [0.07, 0.7, 6.8, 63], "900 K": [0.068, 0.68, 6.7, 63]}, "second": {"300 K": [0.06, 0.61, 6.3, 61], "600 K": [0.062, 0.62, 6.3, 61], "900 K": [0.063, 0.63, 6.3, 61]}, "third": {"300 K": [0.06, 0.61, 6.3, 60], "600 K": [0.062, 0.62, 6.3, 60], "900 K": [0.062, 0.62, 6.2, 60]}}, "fermi_level_above_the_conduction_band_bottom_eV": {"300 K": [-0.06, 0.0, 0.09, 0.37], "600 K": [-0.2, -0.08, 0.06, 0.37], "900 K": [-0.36, -0.18, 0.02, 0.35]}, "conductivity_mass_in_electron_masses": {"300 K": [0.43, 0.43, 0.43, 0.46], "600 K": [0.43, 0.43, 0.44, 0.46], "900 K": [0.44, 0.44, 0.44, 0.46]}, "seebeck_mass_in_electron_masses": {"300 K": [0.87, 0.9, 0.99, 1.0], "600 K": [0.97, 0.97, 1.0, 1.1], "900 K": [1.0, 1.0, 1.0, 1.1]}, "highest_power_factor_over_relaxation_time_1e10_W_per_m_K2_s": {"300 K": 9.6, "600 K": 28, "900 K": 51}, "doping_at_that_power_factor_per_cm3": {"300 K": 1e+20, "600 K": 3e+20, "900 K": 5e+20}, "seebeck_coefficient_at_that_power_factor_microvolt_per_K": {"300 K": -115, "600 K": -129, "900 K": -128}, "gap_of_these_bands_eV": 2.62}, "structure": {"cell": {"a": 7.763, "b": 4.484, "c": 7.786, "beta": 109.41}, "sites": [["Ba", "1a", 0, 0, 0], ["Ba", "1e", 0.5, 0.5, 0], ["Sr", "1f", 0, 0.5, 0.5], ["Ca", "1g", 0.5, 0, 0.5], ["Se", "2m", 0.2496, 0, 0.7316], ["Se", "2n", 0.2628, 0.5, 0.2718]], "relaxed_in": "r²SCAN+rVV10", "starting_structure": "a calculated one from the Alexandria database"}, "ground_state": {"method": "r²SCAN+rVV10", "program": "dft", "energy_above_hull_meV_per_atom": 31, "magnetic_order": "none"}, "notes_on_the_results": {"notes": ["The bands are r²SCAN's, corrected by a fit to HSE06's own levels at 39 k-points. Near the edges the fit misses a point that is left out of it by about 1 meV, on average.", "The bands have a gap of 2.62 eV, against a gap of 2.20 eV in r²SCAN with spin–orbit coupling.", "Within 0.3 eV of their bottom, the conduction bands have minima at the zone-boundary point k = (0.5, 0.5, −0.5) (one valley), at Γ (one valley, 0.03 eV higher) and at the zone-boundary point k = (0.5, 0.5, −0.5) (one valley, 0.05 eV higher). Here k is in the reciprocal axes of the conventional cell. Valleys with a barrier of under 15 meV between them count as one."]}, "run_times": {"this_property": ["r²SCAN single point, 2 runs (8 atoms): 8 s (36 k-points) and 19 s (144 k-points) on 4 vCPUs (AMD EPYC).", "r²SCAN single point with band energies, 2 runs (8 atoms, 36 k-points): 13 s (bands at 19 k-points) and 24 s (bands at 94 k-points) on 4 vCPUs (AMD EPYC).", "r²SCAN+SOC single point with band energies, 6 runs (8 atoms, 36 k-points): from 5 s (bands at 8 k-points) to 26 s (bands at 71 k-points) on 16 vCPUs, summing to 1.8 min.", "Gaussian-process model of a hybrid's correction to the bands, 3 runs: 1 to 2 s each on 4 vCPUs (Intel Xeon), summing to 5 s.", "HSE06+SOC single point with band energies, 2 runs (8 atoms, 18 k-points, light settings): 88 s (bands at 18 k-points) and 1.9 min (bands at 13 k-points) on 16 vCPUs.", "BoltzTraP2, band interpolation and Boltzmann transport (8 atoms, 9 bands, 315 irreducible k-points): 5 s on 4 vCPUs (Intel Xeon).", "BoltzTraP2, band interpolation and search for valleys (8 atoms, 9 bands, 315 irreducible k-points): 2 s on 4 vCPUs (Intel Xeon).", "Together these used 87 vCPU-minutes."]}}